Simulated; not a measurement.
{"formula": "SrBiAlS4", "space_group": "P2_1/m", "property": "effective masses", "method": {"name": "r²SCAN+rVV10 without spin–orbit coupling or phonons, as the bare bands' conductivity masses, averaged over each edge's carriers at 300 K", "program": "The DFT code and BoltzTraP2 26.3.1", "known_error": "Without spin–orbit coupling, masses in compounds of Tl, Pb, Bi, Po or At can be far off, and in our tests on two lead chalcogenides were about four times the measured ones or more."}, "notes": ["A carrier's mass is the harmonic mean over directions.", "The distance to the next band is the least at one k-point, among the states within 0.1 eV of the edge.", "Spin–orbit coupling on its heavy atoms can change the masses markedly.", "Coordinates of k are in the reciprocal axes of the conventional cell.", "The remaining notes are on the crystal's structure and ground state.", "Without spin–orbit coupling, the gap in r²SCAN+rVV10 of a compound of Pb, Bi or Po can be far wider than the real one, as it is in PbTe and Bi₂Te₃.", "With spin–orbit coupling a gap in r²SCAN+rVV10 is usually too narrow, so it needn't be nearer the real one than the gap without."], "structure": {"cell": {"a": 6.597, "b": 6.722, "c": 8.035, "beta": 107.67}, "sites": [["Sr", "2e", 0.2431, 0.25, 0.4406], ["Bi", "2e", 0.2717, 0.25, 0.9574], ["Al", "2e", 0.7336, 0.25, 0.8114], ["S", "2e", 0.9396, 0.25, 0.0887], ["S", "2e", 0.9374, 0.25, 0.6372], ["S", "4f", 0.495, 0.0043, 0.2421]], "relaxed_in": "r²SCAN+rVV10", "starting_structure": "a calculated one from the Alexandria database"}, "values": {"electron_mass_mₑ": 0.83, "electron_masses_by_direction_mₑ": {"along b": 0.46, "at 7° from the normal to the ab plane": 0.95, "at 7° from a": 2.6}, "electron_density_of_states_mass_mₑ": 2.9, "effective_density_of_conduction_states_at_300_K_per_cm3": 1.3e+20, "conduction_bottom_at": "near k = (0.42, 0.36, 0.03)", "distance_to_the_next_conduction_band_eV": 0.07, "hole_mass_mₑ": 1.2, "hole_masses_by_direction_mₑ": {"along b": 0.55, "at 11° from the normal to the ab plane": 1.9, "at 11° from a": 4.3}, "hole_density_of_states_mass_mₑ": 1.6, "effective_density_of_valence_states_at_300_K_per_cm3": 4.8e+19, "valence_top_at": "Γ", "distance_to_the_next_valence_band_eV": 0.16}, "ground_state": {"method": "r²SCAN+rVV10", "program": "dft", "energy_above_hull_meV_per_atom": 71, "magnetic_order": "none"}, "run_times": {"this_property": ["r²SCAN+rVV10 single point with band energies, 6 runs (14 atoms, 30 k-points): from 10 s (bands at 50 k-points) to 26 s (bands at 320 k-points) on 16 vCPUs (AMD EPYC), summing to 98 s.", "r²SCAN+rVV10 single point with band energies (14 atoms, 30 k-points, bands at 1 k-point): 10 s on 4 vCPUs (AMD EPYC).", "BoltzTraP2, band interpolation and Boltzmann transport (14 atoms, 5 bands, 805 irreducible k-points): 30 s on 4 vCPUs (AMD EPYC).", "Together these used 29 vCPU-minutes."]}}